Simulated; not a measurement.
{"formula": "Ti(HAsO4)2·H2O", "space_group": "P2_1/c", "property": "effective masses", "method": {"name": "r²SCAN+rVV10 without spin–orbit coupling or phonons, as the bare bands' conductivity masses, averaged over each edge's carriers at 300 K", "program": "The DFT code and BoltzTraP2 26.3.1"}, "notes": ["The layers lie in the ab plane.", "A carrier's mass is the harmonic mean over directions.", "The distance to the next band is the least at one k-point, among the states within 0.1 eV of the edge.", "A density-of-states mass gives the effective density of states at 300 K, and can lie under the conductivity mass where a band isn't parabolic.", "Values are capped at 50 mₑ. A heavier mass is only rough, and the interpolation's noise can make it far too light.", "Coordinates of k are in the reciprocal axes of the conventional cell.", "The remaining notes are on the crystal's structure and ground state.", "In a wide-gap oxide of Ti, V, Nb, Ta, Mo or W, the gap in r²SCAN+rVV10 is typically 0 to 15% below the measured edge of absorption, by our tests."], "caution": "Some of these results are doubtful; see the notes after them.", "values": {"electron_mass_mₑ": 3.7, "electron_masses_by_direction_mₑ": {"along b": 2.5, "along a": 2.5, "normal to the ab plane": "over 50"}, "electron_mass_within_layers_mₑ": 2.5, "electron_density_of_states_mass_mₑ": 7.4, "effective_density_of_conduction_states_at_300_K_per_cm3": 5.1e+20, "conduction_bottom_at": "zone-boundary point k = (0.5, 0.5, 0)", "distance_to_the_next_conduction_band_eV": 0.0, "hole_mass_mₑ": 17, "hole_masses_by_direction_mₑ": {"along b": 10, "at 2° from the normal to the bc plane": 17, "at 2° from c": 49}, "hole_mass_within_layers_mₑ": 13, "hole_density_of_states_mass_mₑ": 14, "effective_density_of_valence_states_at_300_K_per_cm3": 1.3e+21, "valence_top_at": "near k = (0.2, 0, −0.4)", "distance_to_the_next_valence_band_eV": 0.0}, "structure": {"cell": {"a": 8.738, "b": 5.05, "c": 16.184, "beta": 110.43}, "sites": [["Ti", "4e", 0.2422, 0.2428, 0.4893], ["H", "4e", 0.1597, 0.0774, 0.2411], ["H", "4e", 0.2007, 0.6093, 0.2539], ["H", "4e", 0.3072, 0.716, 0.831], ["H", "4e", 0.4265, 0.7365, 0.732], ["As", "4e", 0.001, 0.7419, 0.3902], ["As", "4e", 0.4688, 0.7379, 0.6016], ["O", "4e", 0.0488, 0.0612, 0.4121], ["O", "4e", 0.0979, 0.2455, 0.2223], ["O", "4e", 0.131, 0.1237, 0.065], ["O", "4e", 0.1691, 0.5531, 0.4134], ["O", "4e", 0.2625, 0.7257, 0.767], ["O", "4e", 0.3009, 0.5754, 0.0589], ["O", "4e", 0.3684, 0.1314, 0.416], ["O", "4e", 0.4381, 0.0773, 0.0666], ["O", "4e", 0.476, 0.2443, 0.7865]], "relaxed_in": "r²SCAN+rVV10", "starting_structure": "a calculated one from the Materials Project"}, "ground_state": {"method": "r²SCAN+rVV10", "program": "dft", "energy_above_hull_meV_per_atom": 0, "magnetic_order": "none"}, "notes_on_the_results": {"notes": ["Electrons, whose edge lies at the zone-boundary point k = (0.5, 0.5, 0): 2.47 mₑ along b, 2.49 along a and 1000 normal to the ab plane, with a harmonic mean of 3.72. Within the layers the mass runs from 2.47 mₑ along b to 2.49 along a, with a harmonic mean of 2.48. Their density-of-states mass, with all bands and valleys, is 7.44 mₑ. Two bands meet at the edge, to within 5 meV."], "on_the_method": {"known_error": "We have no test on bands as narrow as its electrons' and holes', whose masses depend strongly on the functional, and whose real carriers often hop as small polarons."}}, "run_times": {"this_property": ["r²SCAN+rVV10 single point with band energies, 6 runs (64 atoms, 18 k-points): from 9 s (bands at 2 k-points) to 2.5 min (bands at 320 k-points) on 16 vCPUs (AMD EPYC), summing to 7.4 min.", "BoltzTraP2, band interpolation and Boltzmann transport (64 atoms, 27 bands, 291 irreducible k-points): 5 s on 4 vCPUs (Intel Xeon).", "Together these used 2.0 vCPU-hours."]}}